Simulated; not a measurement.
{"material": "amorphous Hf₀.₆Ga₀.₄O₁.₃₁N₀.₃₃ on SiGe₃", "family": "amorphous insulators on silicon, germanium and other cubic channels", "design": {"channel": "SiGe3", "host": "Hf", "guest": "Ga", "share": 0.4, "nitrogen": 0.2}, "what": "one cell of amorphous Hf₀.₆Ga₀.₄O₁.₃₁N₀.₃₃", "formula": "Ga17Hf25N13O56", "method": "Quenched from the melt with the learned potential PET-MAD, which also gave the vibrations, and relaxed with its cell in r²SCAN (our DFT code). The gap with vibrations is from one snapshot, so its difference from the gap at rest is noisy. A gap is at Γ. It passes over one filled level for every 20 anions, and up to as many empty ones that are spread over fewer than ten atoms. The optical permittivity is from r²SCAN in VASP.", "check_against_measurements": {"summary": "This method failed its check, against internal photoemission from one group on 12 channels and photoemission from seven groups on silicon. Between channels, a change in the insulator's conduction edge over the channel's valence edge was 0.68 eV off (root mean square), where 0.5 was allowed and predicting no change gives 0.70. A change of insulator was 0.69 eV off for electrons, against 0.64, and 0.87 for holes, against 0.92. Without silica, both were about twice as far off as predicting no change. Against internal photoemission, the conduction edges of insulators other than silica lay 0.5 eV too low on silicon, on average, and 0.5 eV too high on germanium. Barriers for holes were 0.7 eV too high on average, and Al₂O₃'s and HfO₂'s on silicon 0.9 to 2.3 eV too high. Nine of the alloy channels weren't compared, SiGe among them. The channel's gap, which the barrier for electrons subtracts, is unchecked, as are the density, the permittivity and the bonds.", "properties": {}}, "caveats": ["By our own rule, a cell is partly crystallised if its cations' strongest Bragg peak is over half a perfect crystal's. Glassy ones have 0.15 to 0.4 of it, and some lie between.", "The hybrid's gaps of these glasses can miss those of real films by about 2 eV either way. Silica's is 9.9 eV against a measured 8.9 (Afanas'ev and Stesmans, 2000)."], "quench_ps": 15.0, "partly_crystallised": false, "density_g_cm3": 7.788, "optical_permittivity_zz": 4.313, "gap_ev": {"r2scan": 3.339, "hse06": 4.248, "dielectric_dependent_pbe0": 4.832, "dielectric_dependent_pbe0_with_vibrations": 4.655}, "cations": {"Ga": {"anions_around": 4.118, "median_bond_angstrom": 1.891}, "Hf": {"anions_around": 6.08, "median_bond_angstrom": 2.113}}, "largest_force_left_ev_angstrom": 0.042, "structure_from_learned_potential": {"lattice_angstrom": [[11.276, 0.0, 0.0], [0.0, 11.276, 0.0], [0.0, 0.0, 11.276]], "sites_fractional": [["Hf", 0.0833, 0.6684, 0.4774], ["O", 0.1023, 0.1461, 0.851], ["O", 0.9065, 0.5376, 0.2366], ["Hf", 0.463, 0.9218, 0.1057], ["Ga", 0.834, 0.0705, 0.681], ["Hf", 0.3452, 0.9027, 0.7615], ["O", 0.6649, 0.4758, 0.2525], ["Hf", 0.9899, 0.6869, 0.1564], ["Ga", 0.508, 0.1153, 0.7642], ["O", 0.8963, 0.5883, 0.7566], ["Ga", 0.9917, 0.4614, 0.7044], ["O", 0.438, 0.2892, 0.8712], ["Hf", 0.5564, 0.7239, 0.9479], ["Ga", 0.9111, 0.1185, 0.1684], ["Ga", 0.422, 0.1803, 0.5158], ["Ga", 0.5389, 0.2151, 0.9932], ["O", 0.4855, 0.8436, 0.4963], ["O", 0.4573, 0.5974, 0.3261], ["Ga", 0.4413, 0.1822, 0.252], ["O", 0.2388, 0.3367, 0.0006], ["O", 0.1967, 0.2779, 0.6766], ["O", 0.1096, 0.6878, 0.2999], ["N", 0.8409, 0.0083, 0.0589], ["Hf", 0.0051, 0.0104, 0.9461], ["O", 0.3368, 0.5095, 0.835], ["O", 0.0975, 0.4703, 0.1139], ["Ga", 0.4887, 0.4411, 0.8399], ["O", 0.9129, 0.6421, 0.4387], ["O", 0.0925, 0.3327, 0.3013], ["N", 0.6132, 0.1203, 0.8874], ["O", 0.5736, 0.3782, 0.4674], ["O", 0.2475, 0.9347, 0.6024], ["N", 0.5308, 0.2028, 0.629], ["Hf", 0.2008, 0.5193, 0.9735], ["Hf", 0.7269, 0.993, 0.9064], ["Hf", 0.2409, 0.3645, 0.1914], ["O", 0.1166, 0.4683, 0.8172], ["O", 0.5706, 0.6599, 0.6006], ["N", 0.1771, 0.9781, 0.3332], ["O", 0.7818, 0.7439, 0.595], ["Ga", 0.193, 0.053, 0.1863], ["O", 0.7351, 0.9521, 0.7265], ["O", 0.7157, 0.9332, 0.4954], ["N", 0.6224, 0.902, 0.252], ["Hf", 0.5217, 0.4916, 0.1364], ["Hf", 0.6259, 0.8391, 0.6299], ["O", 0.9989, 0.8543, 0.4883], ["O", 0.5626, 0.673, 0.1287], ["Hf", 0.3244, 0.9068, 0.412], ["O", 0.3223, 0.2987, 0.4706], ["Ga", 0.9789, 0.6974, 0.855], ["O", 0.6319, 0.1734, 0.2959], ["O", 0.0497, 0.8581, 0.0439], ["Ga", 0.8887, 0.2059, 0.4385], ["N", 0.8954, 0.071, 0.3364], ["O", 0.1919, 0.6781, 0.0964], ["Hf", 0.2281, 0.5827, 0.7083], ["O", 0.507, 0.9484, 0.7133], ["O", 0.7811, 0.1795, 0.5684], ["N", 0.5928, 0.3355, 0.0819], ["O", 0.2493, 0.4864, 0.3459], ["N", 0.4319, 0.071, 0.3916], ["O", 0.1761, 0.9159, 0.8344], ["Ga", 0.5542, 0.7412, 0.2826], ["N", 0.099, 0.5049, 0.5702], ["O", 0.8179, 0.3409, 0.3764], ["O", 0.8764, 0.0861, 0.8415], ["O", 0.5419, 0.5401, 0.9569], ["O", 0.6912, 0.6843, 0.3701], ["Hf", 0.7861, 0.5221, 0.3793], ["Hf", 0.7227, 0.5988, 0.6881], ["Hf", 0.2854, 0.6577, 0.2593], ["Hf", 0.4219, 0.4509, 0.4241], ["N", 0.3882, 0.8195, 0.2518], ["O", 0.2736, 0.7259, 0.4484], ["Ga", 0.0435, 0.2076, 0.6946], ["Hf", 0.0795, 0.896, 0.6719], ["O", 0.6181, 0.4416, 0.7353], ["Ga", 0.4153, 0.6929, 0.5548], ["O", 0.2804, 0.9634, 0.0808], ["Ga", 0.7537, 0.8905, 0.142], ["O", 0.9623, 0.8547, 0.8089], ["O", 0.1103, 0.7217, 0.6479], ["O", 0.3556, 0.5323, 0.5732], ["Ga", 0.0272, 0.9862, 0.385], ["Hf", 0.7133, 0.3068, 0.2112], ["O", 0.8693, 0.7987, 0.2349], ["Hf", 0.8204, 0.7985, 0.4247], ["O", 0.993, 0.0517, 0.6355], ["N", 0.6355, 0.8721, 0.0158], ["O", 0.3467, 0.0882, 0.807], ["O", 0.3451, 0.7303, 0.7017], ["O", 0.9252, 0.3174, 0.7185], ["O", 0.4805, 0.1012, 0.112], ["O", 0.1566, 0.6761, 0.8713], ["Hf", 0.2546, 0.2409, 0.8424], ["O", 0.7684, 0.4819, 0.5593], ["O", 0.0302, 0.2399, 0.5134], ["O", 0.3364, 0.5176, 0.1216], ["Hf", 0.6668, 0.3246, 0.6017], ["Hf", 0.6137, 0.0208, 0.3795], ["Ga", 0.974, 0.3916, 0.1928], ["O", 0.2778, 0.1916, 0.2091], ["O", 0.0642, 0.0993, 0.0975], ["O", 0.6523, 0.7297, 0.7981], ["Hf", 0.1524, 0.3577, 0.4747], ["O", 0.4266, 0.3529, 0.2588], ["N", 0.4019, 0.8214, 0.9411], ["N", 0.8727, 0.2771, 0.1374], ["O", 0.9331, 0.6468, 0.9995], ["Hf", 0.2155, 0.8195, 0.9897]]}, "structure_after_r2scan": {"lattice_angstrom": [[11.366, -0.059, -0.064], [-0.059, 11.327, 0.13], [-0.064, 0.13, 11.141]], "sites_fractional": [["Hf", 0.0795, 0.6701, 0.4766], ["O", 0.1049, 0.1422, 0.8526], ["O", 0.9115, 0.5391, 0.2392], ["Hf", 0.46, 0.9227, 0.1042], ["Ga", 0.8369, 0.0657, 0.6784], ["Hf", 0.3474, 0.9028, 0.759], ["O", 0.6678, 0.4762, 0.2483], ["Hf", 0.9894, 0.7004, 0.1567], ["Ga", 0.5094, 0.1159, 0.7611], ["O", 0.8976, 0.587, 0.7568], ["Ga", 0.9921, 0.4619, 0.7047], ["O", 0.4383, 0.2904, 0.8655], ["Hf", 0.5538, 0.7257, 0.9483], ["Ga", 0.9105, 0.1226, 0.1681], ["Ga", 0.4162, 0.1731, 0.5123], ["Ga", 0.5408, 0.2176, 0.99], ["O", 0.488, 0.8505, 0.4976], ["O", 0.4579, 0.594, 0.3269], ["Ga", 0.442, 0.1834, 0.2474], ["O", 0.2435, 0.3352, 0.9983], ["O", 0.1953, 0.2815, 0.6778], ["O", 0.1114, 0.6899, 0.2989], ["N", 0.8404, 0.01, 0.0598], ["Hf", 0.0034, 0.0113, 0.9486], ["O", 0.3384, 0.5137, 0.8367], ["O", 0.0993, 0.4612, 0.1075], ["Ga", 0.4882, 0.444, 0.8385], ["O", 0.9107, 0.6446, 0.4403], ["O", 0.0925, 0.3309, 0.3017], ["N", 0.6173, 0.127, 0.8844], ["O", 0.576, 0.3833, 0.4658], ["O", 0.2491, 0.935, 0.5978], ["N", 0.5336, 0.1972, 0.6188], ["Hf", 0.2038, 0.5204, 0.9739], ["Hf", 0.7252, 0.9969, 0.9066], ["Hf", 0.2396, 0.3611, 0.1913], ["O", 0.119, 0.4724, 0.8151], ["O", 0.5711, 0.6594, 0.5985], ["N", 0.1742, 0.9732, 0.3318], ["O", 0.78, 0.7424, 0.5979], ["Ga", 0.193, 0.0524, 0.1844], ["O", 0.738, 0.9487, 0.7292], ["O", 0.716, 0.9317, 0.4959], ["N", 0.6174, 0.903, 0.2525], ["Hf", 0.5207, 0.4909, 0.1375], ["Hf", 0.6265, 0.837, 0.6341], ["O", 0.9967, 0.8553, 0.4889], ["O", 0.5608, 0.6735, 0.1289], ["Hf", 0.3211, 0.9049, 0.4115], ["O", 0.3203, 0.2957, 0.473], ["Ga", 0.9812, 0.6948, 0.8539], ["O", 0.6287, 0.169, 0.2991], ["O", 0.0517, 0.8589, 0.0509], ["Ga", 0.8881, 0.2067, 0.4387], ["N", 0.8982, 0.0752, 0.3373], ["O", 0.1934, 0.6758, 0.0961], ["Hf", 0.229, 0.584, 0.706], ["O", 0.5114, 0.9468, 0.7193], ["O", 0.7826, 0.1794, 0.5703], ["N", 0.5883, 0.3349, 0.0847], ["O", 0.2499, 0.484, 0.3469], ["N", 0.4252, 0.0682, 0.3859], ["O", 0.1807, 0.9144, 0.8314], ["Ga", 0.5526, 0.7404, 0.2829], ["N", 0.0983, 0.5069, 0.5683], ["O", 0.8129, 0.3417, 0.3805], ["O", 0.8781, 0.0852, 0.84], ["O", 0.5419, 0.541, 0.9566], ["O", 0.6918, 0.6841, 0.3688], ["Hf", 0.7866, 0.5238, 0.3772], ["Hf", 0.7228, 0.5947, 0.6903], ["Hf", 0.2855, 0.6544, 0.2596], ["Hf", 0.4209, 0.448, 0.4282], ["N", 0.3876, 0.8168, 0.2514], ["O", 0.2769, 0.7223, 0.4498], ["Ga", 0.0425, 0.2082, 0.6967], ["Hf", 0.0814, 0.8956, 0.671], ["O", 0.618, 0.4377, 0.735], ["Ga", 0.4175, 0.6908, 0.5545], ["O", 0.279, 0.9649, 0.0789], ["Ga", 0.7488, 0.8947, 0.1448], ["O", 0.9677, 0.8536, 0.8093], ["O", 0.113, 0.7233, 0.6466], ["O", 0.3571, 0.5294, 0.5771], ["Ga", 0.0268, 0.9887, 0.3848], ["Hf", 0.7114, 0.306, 0.2152], ["O", 0.8669, 0.8036, 0.236], ["Hf", 0.8188, 0.799, 0.4276], ["O", 0.9954, 0.0511, 0.6357], ["N", 0.6319, 0.8748, 0.0145], ["O", 0.3491, 0.0884, 0.8023], ["O", 0.3491, 0.7318, 0.7008], ["O", 0.9279, 0.3174, 0.7229], ["O", 0.4786, 0.1017, 0.1075], ["O", 0.1562, 0.6772, 0.8721], ["Hf", 0.2567, 0.2386, 0.8431], ["O", 0.7692, 0.4826, 0.5611], ["O", 0.0278, 0.2442, 0.5157], ["O", 0.3365, 0.5163, 0.1222], ["Hf", 0.6681, 0.323, 0.6], ["Hf", 0.6042, 0.0154, 0.3843], ["Ga", 0.973, 0.3948, 0.1906], ["O", 0.2775, 0.19, 0.2068], ["O", 0.0621, 0.1004, 0.0983], ["O", 0.6513, 0.7248, 0.7989], ["Hf", 0.1533, 0.3587, 0.4778], ["O", 0.4257, 0.3517, 0.2613], ["N", 0.399, 0.8218, 0.9424], ["N", 0.8685, 0.2801, 0.14], ["O", 0.9341, 0.6498, 0.0019], ["Hf", 0.2162, 0.8196, 0.9895]]}, "run_times": ["r²SCAN and HSE06 on the channel's crystal in our DFT code (8 atoms): 227 s on 16 vCPUs (AMD EPYC).", "melt, quench and vibrations of the glass with PET-MAD, 6 runs (111 atoms): 2,566 to 2,817 s each on 4 vCPUs (AMD EPYC).", "r²SCAN relaxation of the glass in our DFT code, 6 runs (111 atoms): 269 to 563 s each on 16 vCPUs (Intel Xeon).", "levels of the glass in our DFT code, once with HSE06 and twice with dielectric-dependent PBE0, 6 runs (111 atoms): 562 to 1,971 s each on 16 vCPUs (AMD EPYC, Intel Xeon).", "melt and quench of the insulator on the channel with PET-MAD, 10 runs (234 atoms): 427 to 1,447 s each on 16 vCPUs (AMD EPYC, Intel Xeon).", "r²SCAN relaxation of the stack in our DFT code, 10 runs (234 atoms): 236 to 748 s each on 16 vCPUs (AMD EPYC, Intel Xeon)."]}